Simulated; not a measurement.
{"formula": "Ti2CoB2", "space_group": "Cmmm", "property": "orbital make-up of the electronic states", "method": {"name": "r²SCAN, with Löwdin's projections of the states", "program": "our DFT code", "known_error": "In our tests on 61 crystals, our DFT code and VASP agreed within 0.05 eV on a centre and 1 point on a share nine times in ten, but another choice of orbitals often changes a share by 10 to 60% of itself, and typically moves a centre by 0.1 eV, or by 0.3 for an early metal's d and 0.7 for a metal's p."}, "notes": ["Our DFT code projects the states on free atoms' orbitals, made orthogonal by Löwdin's method, and our own script averages over energy, so counts and shares are approximate.", "A shell's centre is the mean energy of the middle 80% of its filled states, over all its element's atoms, and its marks are the means around their 10% and 90% points. Its count includes its share of the bonds, so a formally empty shell has one too.", "Energies are from the Fermi level, and states are counted down to −12 eV, or −17 for Ti 3d and B 2p. A shell may have gaps between its marks, so its centre is a mean and needn't be a level. Weight in a distant band can pull a mark far out, and the centre too.", "Densities of states are of both spins, and are converged to about 5%, except beside narrow peaks and in dips. Those at the Fermi level are averaged over about 0.1 eV, so beside a steep edge they take in its tail.", "The rest of the states lies in shells that aren't named, such as most elements' outer s, or in no orbital, as between the atoms. Most metals' empty p shells aren't projected on, so their neighbours' counts and shares take in part of that weight.", "The remaining notes are on the crystal's structure and ground state.", "r²SCAN puts the magnetic metals Cr, Fe and Co too low in energy beside many of their compounds, so one that has been made can seem unstable, most of all where that element is among its competing phases.", "r²SCAN can give a metal moments that are too large, or that the real one lacks, and can choose the wrong order."], "structure": {"cell": {"a": 3.009, "b": 10.887, "c": 3.195}, "sites": [["Ti", "4i", 0, 0.1355, 0], ["Co", "2c", 0.5, 0, 0.5], ["B", "4j", 0, 0.2926, 0.5]], "relaxed_in": "r²SCAN", "starting_structure": "a calculated one from the Open Quantum Materials Database"}, "values": {"filled_shells": {"Ti 3d": {"electrons_per_atom": 2.9, "centre_eV": -2.29, "lower_mark_eV": -5.8, "upper_mark_eV": -0.4}, "Co 3d": {"electrons_per_atom": 7.7, "centre_eV": -2.38, "lower_mark_eV": -3.8, "upper_mark_eV": -1.2}, "B 2p": {"electrons_per_atom": 2.7, "centre_eV": -3.96, "lower_mark_eV": -8.1, "upper_mark_eV": -1.5}}, "states_at_the_fermi_level_per_eV_per_atom": 0.42, "mean_states_per_eV_per_atom_in_ranges_from_the_fermi_level": {"−1.5 to 0 eV": 0.57, "−0.3 to 0 eV": 0.44, "0 to 0.3 eV": 0.39, "0 to 1.5 eV": 0.5}, "shares_at_the_fermi_level_percent": {"Ti 3d": 63, "Co 3d": 18, "B 2p": 9, "the rest": 10}, "states_at_the_fermi_level_per_eV_per_atom_of_its_element": {"Ti 3d": 0.66, "Co 3d": 0.38, "B 2p": 0.092}}, "ground_state": {"method": "r²SCAN", "program": "our DFT code", "energy_above_hull_meV_per_atom": 25, "magnetic_order": "ferromagnetic"}, "notes_on_the_results": {"notes": ["Within 1.5 eV of the Fermi level the density of states, per eV and atom and averaged over about 0.1 eV, is highest (1.06) at the lower end of that range. Within 1.5 eV of the Fermi level it is lowest (0.32) at +0.35 eV."]}, "run_times": {"this_property": ["Our DFT code, r²SCAN single point with density of states (5 atoms, 1,584 k-points, 11,109-point k-mesh for the density of states, spin-polarised): 38 s on 16 vCPUs (AMD EPYC)."]}}